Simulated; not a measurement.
{"formula": "NaLa2OsO6", "space_group": "P2_1/c", "property": "phonon spectrum", "method": {"name": "harmonic phonons by finite displacements in r²SCAN", "program": "The DFT code for the forces and phonopy 4.13 for the interpolation, with our own scripts for the force constants and sums", "known_error": "In our tests of r²SCAN on magnetic insulators, mostly with a U, the highest optical frequency at Γ, without any longitudinal shift, was typically 1% from the measured one and at worst 35% (17 crystals), and the entropy, which lacks the spins' part, up to 22% too low (4)."}, "notes": ["The force constants are from frozen waves at 8 distinct wavevectors, on a superlattice that is at least 11 Å across.", "Its magnetic state has less symmetry than its space group, as has any distortion that comes with it, which can split modes, and where it makes two kinds of one named point, the softer is listed.", "The LO–TO splitting is from Born charges and ε∞ found by perturbation theory with PBEsol+U, on the crystal as relaxed in PBEsol+U, with a U of 2.5 eV on Os, so the longitudinal modes and the highest frequency are less sure than the rest.", "The sums over the modes are given whether or not the crystal survives to each temperature, and leave out anharmonicity, thermal expansion and the spins' part.", "An instability between the calculated wavevectors could be missed, as could a weak one to a uniform strain.", "The Debye temperature is that of a Debye spectrum with the same mean frequency, and can lie far from the usual one, which rests on the sound waves.", "The dispersion's lines are in the reciprocal axes of the conventional cell, and run from Γ up to the wave that doubles the primitive cell. A point with * is interpolated, which is least sure for the lowest branches, and can make a real mode imaginary. At ζ = 0 the longitudinal modes have their shift for that direction. The moments make some equivalent directions unlike. Each line is only one of those, and its indices don't say which.", "Wavevectors q are in the reciprocal axes of the conventional cell.", "The values leave out spin–orbit coupling.", "The remaining notes are on the crystal's structure and ground state.", "With spin–orbit coupling a gap in r²SCAN is usually too narrow, so it needn't be nearer the real one than the gap without.", "The magnetic orders were compared without spin–orbit coupling, which is strong on Os, and can change which is lowest.", "r²SCAN can choose the wrong magnetic order, or give one to a crystal that really has none."], "caution": "The crystal's structure or ground state is in some doubt; see the notes after the results.", "structure": {"cell": {"a": 5.619, "b": 5.951, "c": 9.771, "beta": 124.52}, "sites": [["Na", "2a", 0, 0, 0], ["La", "4e", 0.2311, 0.0641, 0.7476], ["Os", "2d", 0.5, 0, 0.5], ["O", "4e", 0.1638, 0.176, 0.4511], ["O", "4e", 0.269, 0.7215, 0.4383], ["O", "4e", 0.3765, 0.0425, 0.269]], "relaxed_in": "r²SCAN", "starting_structure": "a measured one from the Crystallography Open Database"}, "values": {"has_imaginary_modes": false, "highest_frequency_cm-1": 702, "optical_frequencies_at_gamma_cm-1": [71, 94, 94, 96, 101, 119, 123, 129, 130, 133, 136, 138, 146, 152, 157, 188, 200, 226, 228, 237, 238, 250, 253, 263, 263, 274, 275, 279, 284, 302, 303, 313, 328, 342, 344, 356, 363, 370, 377, 383, 395, 397, 425, 453, 460, 520, 523, 544, 555, 557, 557, 577, 579, 601, 612, 697, 699], "frequencies_at_zone_boundary_cm-1": {"q = (0, 0, 1/2)": [52, 52, 58, 58, 84, 84, 102, 102, 110, 111, 128, 128, 139, 139, 146, 146, 174, 174, 192, 192, 220, 220, 230, 230, 255, 255, 259, 259, 276, 276, 293, 293, 311, 312, 316, 317, 348, 348, 359, 360, 384, 385, 394, 394, 426, 426, 456, 456, 525, 525, 553, 553, 568, 568, 583, 583, 641, 641, 699, 699], "q = (1/2, 1/2, 1/2)": [64, 64, 77, 78, 87, 87, 92, 92, 102, 102, 130, 130, 130, 130, 138, 139, 145, 145, 172, 173, 220, 220, 231, 231, 246, 246, 269, 270, 270, 270, 296, 296, 322, 323, 329, 330, 346, 347, 362, 363, 374, 375, 384, 385, 437, 437, 452, 452, 533, 533, 550, 550, 585, 586, 606, 606, 609, 610, 693, 697], "q = (0, 1/2, 1/2)": [66, 66, 75, 75, 77, 77, 99, 99, 108, 108, 127, 127, 143, 143, 148, 148, 159, 159, 177, 177, 217, 218, 232, 232, 252, 252, 264, 265, 269, 269, 294, 294, 308, 310, 328, 329, 347, 348, 365, 366, 370, 371, 386, 386, 439, 440, 457, 457, 512, 512, 537, 537, 584, 585, 593, 593, 637, 637, 696, 698], "q = (0, 1/2, 0)": [66, 66, 74, 74, 96, 96, 103, 103, 107, 107, 116, 116, 128, 128, 151, 151, 155, 155, 179, 180, 221, 221, 234, 234, 251, 251, 267, 268, 270, 270, 286, 286, 315, 316, 328, 329, 348, 349, 360, 361, 374, 375, 387, 387, 440, 440, 450, 450, 529, 529, 550, 550, 577, 578, 591, 591, 632, 632, 696, 696], "q = (1/2, 1/2, 0)": [67, 67, 75, 75, 84, 84, 93, 93, 105, 106, 113, 113, 139, 139, 144, 144, 152, 153, 171, 171, 214, 215, 236, 236, 244, 244, 256, 256, 279, 279, 308, 308, 315, 315, 325, 326, 347, 347, 362, 363, 372, 373, 387, 388, 439, 439, 446, 446, 533, 533, 556, 557, 582, 583, 602, 602, 611, 612, 697, 697], "q = (1/2, 0, 1/2)": [70, 70, 78, 78, 84, 85, 97, 97, 102, 102, 128, 128, 133, 133, 147, 148, 157, 157, 172, 172, 223, 223, 234, 234, 242, 242, 267, 267, 276, 276, 297, 297, 298, 298, 321, 321, 358, 358, 366, 367, 369, 370, 387, 388, 439, 440, 454, 454, 520, 520, 565, 565, 574, 574, 589, 589, 631, 631, 700, 700], "q = (1/2, 0, 0)": [74, 76, 77, 81, 85, 86, 90, 97, 98, 100, 110, 128, 141, 146, 148, 150, 160, 163, 163, 172, 207, 228, 229, 239, 244, 248, 270, 271, 275, 283, 283, 293, 293, 301, 315, 330, 356, 357, 358, 359, 376, 383, 385, 390, 421, 442, 467, 477, 510, 523, 534, 542, 570, 581, 595, 599, 628, 640, 701, 702]}, "dispersion_cm-1": {"(ζ, 0, 0)": {"ζ = 0": [0, 0, 0, 71, 94, 94, 96, 101, 119, 123, 129, 130, 133, 138, 138, 152, 157, 177, 188, 200, 226, 228, 237, 238, 250, 259, 263, 263, 275, 275, 279, 294, 303, 309, 313, 328, 342, 344, 356, 370, 377, 383, 395, 397, 425, 449, 454, 460, 523, 529, 546, 555, 557, 577, 579, 601, 612, 645, 697, 699], "ζ = 1/4*": [49, 58, 72, 79, 84, 88, 95, 99, 101, 111, 121, 132, 136, 139, 145, 152, 153, 161, 176, 187, 218, 228, 229, 238, 246, 255, 259, 269, 280, 281, 291, 296, 300, 301, 311, 326, 350, 354, 357, 366, 375, 382, 389, 390, 426, 449, 458, 461, 517, 526, 542, 563, 566, 577, 582, 585, 627, 645, 697, 700], "ζ = 1/2": [74, 76, 77, 81, 85, 86, 90, 97, 98, 100, 110, 128, 141, 146, 148, 150, 160, 163, 163, 172, 207, 228, 229, 239, 244, 248, 270, 271, 275, 283, 283, 293, 293, 301, 315, 330, 356, 357, 358, 359, 376, 383, 385, 390, 421, 442, 467, 477, 510, 523, 534, 542, 570, 581, 595, 599, 628, 640, 701, 702]}, "(0, ζ, 0)": {"ζ = 0": [0, 0, 0, 71, 94, 94, 96, 101, 119, 123, 129, 130, 134, 136, 142, 146, 152, 178, 188, 200, 226, 234, 237, 238, 253, 253, 263, 264, 274, 275, 279, 284, 302, 303, 327, 328, 344, 356, 358, 363, 370, 377, 395, 397, 418, 441, 453, 460, 520, 544, 553, 557, 557, 577, 579, 596, 612, 642, 697, 699], "ζ = 1/4*": [40, 41, 59, 72, 91, 95, 100, 105, 110, 118, 120, 129, 133, 137, 146, 147, 151, 164, 184, 190, 222, 226, 234, 237, 253, 253, 263, 265, 273, 275, 282, 285, 308, 315, 324, 328, 344, 355, 358, 366, 368, 378, 391, 391, 426, 443, 450, 458, 527, 540, 543, 556, 558, 580, 591, 595, 617, 640, 696, 699], "ζ = 1/2": [66, 66, 74, 74, 96, 96, 103, 103, 107, 107, 116, 116, 128, 128, 151, 151, 155, 155, 179, 180, 221, 221, 234, 234, 251, 251, 267, 268, 270, 270, 286, 286, 315, 316, 328, 329, 348, 349, 360, 361, 374, 375, 387, 387, 440, 440, 450, 450, 529, 529, 550, 550, 577, 578, 591, 591, 632, 632, 696, 696]}, "(0, 0, ζ)": {"ζ = 0": [0, 0, 0, 71, 94, 94, 96, 102, 119, 123, 129, 133, 135, 138, 141, 152, 157, 174, 188, 200, 226, 228, 237, 238, 250, 254, 263, 263, 275, 277, 279, 292, 303, 311, 313, 332, 342, 344, 361, 370, 377, 383, 395, 397, 418, 425, 456, 460, 523, 527, 551, 555, 557, 577, 579, 601, 612, 645, 697, 699], "ζ = 1/4*": [27, 31, 52, 69, 81, 90, 96, 107, 115, 118, 120, 136, 136, 143, 145, 148, 163, 176, 189, 198, 223, 224, 230, 235, 254, 254, 260, 266, 268, 278, 285, 295, 306, 313, 314, 325, 344, 346, 360, 366, 381, 384, 394, 396, 422, 426, 455, 459, 524, 526, 551, 554, 560, 576, 578, 591, 627, 645, 698, 700], "ζ = 1/2": [52, 52, 58, 58, 84, 84, 102, 102, 110, 111, 128, 128, 139, 139, 146, 146, 174, 174, 192, 192, 220, 220, 230, 230, 255, 255, 259, 259, 276, 276, 293, 293, 311, 312, 316, 317, 348, 348, 359, 360, 384, 385, 394, 394, 426, 426, 456, 456, 525, 525, 553, 553, 568, 568, 583, 583, 641, 641, 699, 699]}}, "density_of_states": {"bin_width_cm-1": 40, "percent_of_modes": [0, 6, 12, 11, 4, 7, 9, 8, 7, 9, 2, 5, 1, 6, 7, 3, 1, 3]}, "mean_frequency_cm-1": 309, "mean_frequency_by_element_cm-1": {"Na": 254, "La": 126, "Os": 189, "O": 399}, "debye_temperature_of_the_mean_frequency_K": 593, "widest_gap_cm-1": 40, "branch_groups": [{"branches": 20, "range_cm-1": [0, 200], "kinetic_energy_percent": {"La": 54, "Os": 23, "O": 21}}, {"branches": 16, "range_cm-1": [207, 332], "kinetic_energy_percent": {"O": 57, "Na": 33}}, {"branches": 8, "range_cm-1": [342, 397], "kinetic_energy_percent": {"O": 93}}, {"branches": 4, "range_cm-1": [412, 477], "kinetic_energy_percent": {"O": 96}}, {"branches": 10, "range_cm-1": [510, 653], "kinetic_energy_percent": {"O": 94}}, {"branches": 2, "range_cm-1": [693, 702], "kinetic_energy_percent": {"O": 99}}], "zero_point_energy_meV_per_atom": 57.5, "vibrational_free_energy_meV_per_atom": {"50 K": 57, "100 K": 55, "200 K": 44, "298 K": 24, "600 K": -73, "1000 K": -259}, "vibrational_entropy_J_per_K_mol_atoms": {"50 K": 1.9, "100 K": 6.4, "200 K": 15.4, "298 K": 22.8, "600 K": 38.2, "1000 K": 50.5}, "isochoric_heat_capacity_J_per_K_mol_atoms": {"50 K": 3.9, "100 K": 9.4, "200 K": 16.7, "298 K": 20.2, "600 K": 23.5, "1000 K": 24.4}, "isochoric_specific_heat_at_298_K_J_per_g_K": 0.344, "mean_on_site_force_constant_N_per_m": {"Na": 92, "La": 169, "Os": 627, "O": 175}, "rms_displacement_along_one_axis_at_298_K_Å": {"Na": 0.087, "La": 0.078, "Os": 0.06, "O": 0.09}, "rms_displacement_along_one_axis_at_0_K_Å": {"Na": 0.056, "La": 0.034, "Os": 0.027, "O": 0.058}, "rms_displacement_by_axis_at_298_K_Å": {"Na": {"a": 0.089, "b": 0.089, "c": 0.084}, "La": {"a": 0.08, "b": 0.075, "c": 0.079}, "Os": {"a": 0.06, "b": 0.06, "c": 0.06}, "O": {"a": 0.09, "b": 0.089, "c": 0.092}}}, "ground_state": {"method": "r²SCAN", "program": "dft", "energy_above_hull_meV_per_atom": 0, "magnetic_order": "antiferromagnetic"}, "notes_on_the_results": {"notes": ["The optical frequencies at Γ are without the shift of the longitudinal modes, which takes none above the highest.", "The zone's boundary is listed only where a wave doubles the cell. The softest mode there has 50% of its kinetic energy on La, 32% on Os and 15% on O, and moves the atoms mostly along a.", "The forces are those of its calculated antiferromagnetic order at 0 K.", "The remaining notes are on the crystal's structure and ground state.", "The ground state's band edges weren't searched for again with spin–orbit coupling, so its gap with that may be too wide.", "Without a U, the gap in r²SCAN of a compound with moments on an open d shell can be several times too narrow."]}, "run_times": {"this_property": ["r²SCAN single point, 289 runs (spin-polarised): from 26 s to 1.9 min (both of those: 40 atoms, 48 k-points) on 16 vCPUs, summing to 4.7 h.", "PBEsol+U single point, 2 runs (40 atoms, spin-polarised): 12 s (16 k-points) and 36 s (90 k-points) on 16 vCPUs (AMD EPYC).", "PBEsol+U relaxation (40 atoms, 16 k-points, spin-polarised, 6 steps): 31 s on 16 vCPUs (AMD EPYC).", "PBEsol+U single point with band energies, 2 runs (40 atoms, 90 k-points, spin-polarised): 62 s (bands at 15 k-points) and 83 s (bands at 79 k-points) on 16 vCPUs (AMD EPYC).", "PBEsol+U DFPT permittivity and Born charges with their ground state (40 atoms, 48 k-points, further k-points of its own for the field's response, spin-polarised): 18 min on 16 vCPUs (Intel Xeon).", "phonopy, phonon spectrum and thermal properties from given force constants (20 atoms): 8 s on 4 vCPUs (AMD EPYC).", "phonopy, phonon density of states from given force constants (20 atoms): 4 s on 4 vCPUs (AMD EPYC).", "phonopy, phonon dispersion from given force constants (20 atoms): 2 s on 4 vCPUs (AMD EPYC).", "Together these used 80 vCPU-hours."]}}